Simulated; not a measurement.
{"formula": "Ce8CN3Cl4", "space_group": "R-3m", "property": "magnetic ground state among collinear orders", "method": {"name": "r²SCAN", "program": "dft", "known_error": "On compounds of Ce, Yb and the actinides in our tests, it told rightly whether a magnet has a net moment or is an antiferromagnet in 29 of 41, and gave moments to 30 of 43 that have no magnetic order. Its competing phases and elements may have used any of our builds. Put on one zero, their energies agreed within 0.13 meV per atom in nine of ten, but about one magnetic run in fifty ended in another state."}, "notes": ["The moments are spins alone, and a site's is that within a sphere whose radius is about 0.4 of its atom's shortest bond.", "A label such as Ce1 counts that element's sites, in the structure's order.", "r²SCAN leaves the 4f electron of trivalent Ce at the Fermi level, which can make an insulator a metal. A partly filled 4f shell has several states in r²SCAN, and a calculation can end in one that is up to 0.1 eV per atom above the lowest.", "r²SCAN can give a metal moments that are too large, or that the real one lacks, and can choose the wrong order.", "The moment on Ce is the spin alone, without the orbital moment, which opposes the spin and is usually larger."], "caution": "Some of these results are doubtful; see the notes after them.", "values": {"magnetic_order": "antiferromagnetic", "kind_of_order_is_decided_in_this_method": false, "net_moment_μB_per_formula_unit": 0.0, "site_moments_μB": {"Ce1": [0.9, -0.9], "Ce2": [0.86, -0.86]}, "list_of_orders": [{"order": "the ground state's order (spins opposed in 2/3 of the Ce1–Ce2 pairs at 3.44 Å, 2/3 of the Ce2–Ce2 pairs at 3.48 Å, 1/3 of the Ce1–Ce2 pairs at 3.68 Å, 1/3 of the Ce2–Ce2 pairs at 5.03 Å, all of the Ce1–Ce1 pairs at 5.05 Å and 1/3 of the Ce2–Ce2 pairs at 6.06 Å)", "energy_meV_per_magnetic_atom": -3.8}, {"order": "spins opposed in half of the Ce1–Ce2 pairs at 3.44 Å, 2/3 of the Ce2–Ce2 pairs at 3.48 Å, half of the Ce1–Ce2 pairs at 3.68 Å, none of the Ce2–Ce2 pairs at 5.03 Å, all of the Ce1–Ce1 pairs at 5.05 Å and none of the Ce2–Ce2 pairs at 6.06 Å", "energy_meV_per_magnetic_atom": -2.8}, {"order": "spins opposed in half of the Ce1–Ce2 pairs at 3.44 Å, 2/3 of the Ce2–Ce2 pairs at 3.48 Å, half of the Ce1–Ce2 pairs at 3.68 Å, 1/3 of the Ce2–Ce2 pairs at 5.03 Å, none of the Ce1–Ce1 pairs at 5.05 Å and 1/3 of the Ce2–Ce2 pairs at 6.06 Å", "energy_meV_per_magnetic_atom": -2.6}, {"order": "spins opposed in none of the Ce1–Ce2 pairs at 3.44 Å, all of the Ce2–Ce2 pairs at 3.48 Å, all of the Ce1–Ce2 pairs at 3.68 Å, all of the Ce2–Ce2 pairs at 5.03 Å, all of the Ce1–Ce1 pairs at 5.05 Å and all of the Ce2–Ce2 pairs at 6.06 Å", "energy_meV_per_magnetic_atom": -0.1}, {"order": "parallel spins", "energy_meV_per_magnetic_atom": 0}]}, "structure": {"cell": {"a": 7.362, "c": 21.379}, "sites": [["Ce", "6c", 0, 0, 0.2707], ["Ce", "18h", 0.1647, 0.8353, 0.6027], ["C", "3a", 0, 0, 0], ["N", "9e", 0.5, 0, 0], ["Cl", "3b", 0, 0, 0.5], ["Cl", "9d", 0.5, 0, 0.5]], "relaxed_in": "r²SCAN", "starting_structure": "a calculated one from the Alexandria database"}, "ground_state": {"method": "r²SCAN", "program": "dft", "energy_above_hull_meV_per_atom": 0}, "notes_on_the_results": {"notes": ["By their coarse meshes of k-points, the list's energies can be several meV off.", "The magnetic order is undecided, since the lowest states are too close to rank with confidence. One of them has a net moment of 2.0 μB per formula unit, and the values are for another. Spins are opposed in 2/3 of the Ce1–Ce2 pairs at 3.42 Å and in 2/3 of the Ce2–Ce2 pairs at 3.48 Å. The pairs that N or Cl bridges at over 140° are Ce–N–Ce at 5.03 Å (180°), 5/9 opposed; Ce–Cl–Ce at 6.08 Å (180°) and 6.13 Å (180°), 1/3 opposed; and Ce–Cl–Ce at 6.15 Å (180°), all opposed.", "This is the lowest state found from 32 collinear starts. The list's distances and energies, per Ce, are from rougher runs with fewer k-points, on the structure relaxed from parallel spins. With the two compared states relaxed and with the full k-points, this state lies 2.8 meV per Ce below parallel spins. The list leaves out further states, from −1.7 up.", "In its magnetic order, a distortion shifts atoms by up to 0.02 Å, which is averaged out in the structure that is given."]}}